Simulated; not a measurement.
{"reaction": "[Fe(H₂O)₆]³⁺ + C₃H₅O₃⁻ ⇌ [Fe(C₃H₅O₃)(H₂O)₄]²⁺ + 2 H₂O", "what": "Binding of C₃H₅O₃⁻, to give Fe(III) with 1 × L-lactate, at a net charge of +2", "ligand": {"name": "L-lactate", "as_a_neutral_molecule": "C₃H₆O₃", "SMILES_without_its_movable_protons,_and_with_its_donors_numbered": "[O-:1][C@@H](C)C([O-:2])=[O:3]"}, "about": "An equilibrium in water at 25 °C and infinite dilution, of the sort that decides what wet etches, cleans and polishes dissolve and keep in solution. A complex here has one central atom, and is given in its lowest form found, with whatever number of bound waters that has. Ions and ligands are crossed to fill series, so many of these species would really precipitate, polymerise or react further, or form too slowly to be seen, and none of that is considered.", "series": ["Binding of C₃H₅O₃⁻, to give M(III) with 1 × L-lactate, at a net charge of +2", "Binding of L, with a charge of −1, to give Fe(III) with 1 × L, at a net charge of +2", "Binding of C₃H₅O₃⁻, to give Fe(III) with n × L-lactate, at a net charge of +3 − n"], "method": {"solvent": "There are two models of the water, both inside a continuum. The fuller one gives each solute 12 explicit outer waters, beyond any that are bound to its centre. The other has no outer waters. The continuum has no hydrogen bonds, and hydrates small or highly charged ions too weakly, so without outer waters a reaction that neutralises charge is often too favourable by many powers of ten.", "structures": "The learned potential OrbMol-v2, with a cheap continuum and corrections from DFT, searched the number of bound waters, the donors, the protons' places, the shape and the conformation. The lowest forms were then relaxed in B3LYP-D4 by PySCF, in C-PCM water with SMD's radii, with def2-SVP on H to F, def2-TZVP on heavier atoms (less the main groups' f functions), and diffuse functions on N, chalcogens and halogens. They were ranked by their free energy in ωB97M-V, the main method, less 8 kJ/mol for each bound water, which is our estimate of its gain from outer waters. The lowest was given outer waters, as were any close second and any likely form with one or two more bound waters, which may last only among outer ones. The lowest of those was then taken, by that method and the potential's vibrations, or by DFT's own where those were in doubt. It's used in every method. The model with no outer waters uses the form from which that cluster was begun, which needn't be its own lowest. Except under its clusters, a species is described below as it is with no outer waters.", "outer_waters": "The learned potential searched about 250 arrangements of the outer waters on that form, and B3LYP-D4 relaxed the whole of the likeliest cluster in which the solute keeps its protons and ligands. Its vibrations are from one-sided differences of DFT's forces, less the potential's estimate of their anharmonic error. A solute X has the chemical potential of X(H₂O)₁₂, less that of (H₂O)₁₂ at a twelfth of the liquid's concentration. One minimum so stands for the liquid's many arrangements. Bound waters may come off as it relaxes, which leaves more than 12 outer ones, and those further ones are subtracted at water's own chemical potential. The solute's conformation isn't searched again among the waters, so it may keep an inner hydrogen bond that they would really open. A free ligand, or an ion with only water's ligands, usually has the mean of two or three independent searches. Any CCSD(T) value with outer waters is ωB97M-V's, plus what CCSD(T) changes in the reaction without them, in which each proton is for this counted as H₃O⁺ less H₂O. There is none if a species has another form among the waters.", "free_energies": "All methods share the terms for nuclear motion: a rigid rotor with B3LYP-D4's unscaled harmonic vibrations, from differences of its forces, with Grimme's free-rotor entropy for modes under about 100 cm⁻¹. Small imaginary wavenumbers, which waters' nearly free turns often give, count as real. The terms include the spin's multiplicity and the symmetry number, which for a complex and its clusters is that of its donors on the nearest ideal polyhedron, halved if it's chiral and its ligand isn't. A linear complex has the whole molecule's, if that is larger. Other forms, conformers and orbital degeneracy aren't counted. Solutes are at 1 mol/L, and water is the pure liquid.", "stand_ins": "So it searched again, with a closed-shell element standing in for the centre, for the forms of [Fe(C₃H₅O₃)(H₂O)₄]²⁺. DFT relaxed both results with the real element, and the second was taken if it was clearly lower or a new form.", "energies": "Final energies are single points by PySCF, in the def2-TZVPD basis with density fitting, in SMD's continuum of water at 25 °C, with SMD18's radii for Br and I and at least 2 Å for each metal. Elements past Kr have def2's scalar-relativistic core potentials, and there is no other relativity, no spin–orbit coupling and no counterpoise correction. The second continuum is C-PCM, with 1.2 times the van der Waals radii (1.32 Å for H, and at least 2.4 Å for metals) and no surface tensions. The values in a vacuum are on the same structures. There most ions with two or more negative charges don't bind their last electrons, which only the basis holds in. Open shells are unrestricted. Several fillings of the centre's open shell were tried where its levels lie close.", "water": "With outer waters, a water molecule's chemical potential is the step from (H₂O)₁₂ to (H₂O)₁₃, by the means of about 16 searches of each. Without them, it's that of one molecule in the continuum, at 55.34 mol/L.", "properties": "Charges, spins and Wiberg's bond orders are of ωB97M-V's orbitals in SMD, in intrinsic atomic orbitals that are built on the free atoms' Hartree–Fock orbitals. The frontier levels are that calculation's too, where the lowest empty one is often a diffuse state, and the dipole is about the centre of mass.", "tests": "Of 464 species that were searched again with twice the starts, 13 came out over 14 kJ/mol lower with outer waters, which is 2.5 powers of ten in a constant, and 13 as much higher. The largest fall was 25 kJ/mol. Of 925 searches of outer waters on ions that had several, 1 ended over 25 kJ/mol above their middle one, or the lower of two. Such a stray is left out, but wouldn't be noticed in a complex with a ligand, which nearly always has only one. In 189 reactions with no outer waters, ωB97M-V/def2-QZVPPD was 2.9 kJ/mol from the main method on average (4.2% of their free energies' mean size). In 189 reactions with no outer waters, ωB97M-V by Psi4 was 0.9 kJ/mol from the main method on average (1.3% of their free energies' mean size).", "runs": "The runs below include those on rival forms, whose warnings needn't apply to the forms that are used."}, "results": [{"model": "with 12 outer waters", "equation": "[Fe(H₂O)₆]³⁺ + C₃H₅O₃⁻ ⇌ [Fe(C₃H₅O₃)(H₂O)₄]²⁺ + 2 H₂O", "known_error": "Against 553 binding constants that were measured, or follow from measured constants, ωB97M-V's values with 12 outer waters were 2.5 powers of ten off on average (50% of their mean size), with a mean error of +1.8. The other methods' average misses were: PBE0-D3(BJ) 3.3, r²SCAN-D4 2.9, CCSD(T) 2.5 (on 131). Between like-charged cases that differ only in the ion or the ligand, the 2741 changes were off by 67% of their measured mean size, and 92% of the 1754 of a power of ten or more had the right sign. Within one oxidation state, the 2708 changes were off by 67% of their measured mean size, and 92% of the 1736 of a power of ten or more had the right sign. The check of ωB97M-V, whose marks were 2 powers of ten, 50% and 85%, was missed. For the 172 with a ligand that we class, like this one, as binding by two donors, the mean error was +2.3, with a standard deviation of 1.8. For the 51 with this case's charges, the mean error was +0.3, with a standard deviation of 2.1. For the 19 with this ion, the mean error was +2.4, with a standard deviation of 4.2. For the 6 with this ligand, the mean error was +2.2, with a standard deviation of 1.1.", "scatter": "Independent searches of one solute's outer waters scatter by about 6 kJ/mol, which here is a standard deviation of about 1.3 in the value.", "log₁₀ K of binding": {"ωB97M-V": 2.4, "PBE0-D3(BJ)": 3.7, "r²SCAN-D4": 4.4}, "agreement": "The 3 methods agree in sign, and span 2.0, or 83% of ωB97M-V's value. They share the structures and the model of the water, whose errors aren't in that spread."}, {"model": "with no outer waters", "equation": "[Fe(H₂O)₆]³⁺ + C₃H₅O₃⁻ ⇌ [Fe(C₃H₅O₃)(H₂O)₄]²⁺ + 2 H₂O", "known_error": "Against 553 binding constants that were measured, or follow from measured constants, ωB97M-V's values with no outer waters were 9.3 powers of ten off on average (185% of their mean size), with a mean error of +9.3. The other methods' average misses were: PBE0-D3(BJ) 10.0, r²SCAN-D4 10.1, LC-ωPBE-D3(BJ) 10.4, CCSD(T) 9.1 (on 188). Between like-charged cases that differ only in the ion or the ligand, the 2741 changes were off by 121% of their measured mean size, and 93% of the 1754 of a power of ten or more had the right sign. Within one oxidation state, the 2708 changes were off by 120% of their measured mean size, and 93% of the 1736 of a power of ten or more had the right sign. The check of ωB97M-V, whose marks were 2 powers of ten, 50% and 85%, was missed. For the 172 with a ligand that we class, like this one, as binding by two donors, the mean error was +9.8, with a standard deviation of 4.6. For the 51 with this case's charges, the mean error was +10.5, with a standard deviation of 5.4. For the 19 with this ion, the mean error was +18.2, with a standard deviation of 9.7. For the 6 with this ligand, the mean error was +6.3, with a standard deviation of 2.4.", "log₁₀ K of binding": {"ωB97M-V": 15.0, "PBE0-D3(BJ)": 15.6, "r²SCAN-D4": 17.0, "LC-ωPBE-D3(BJ)": 16.1}, "agreement": "The 4 methods agree in sign, and span 2.0, or 13% of ωB97M-V's value. They share the structures and the model of the water, whose errors aren't in that spread.", "in_another_continuum": {"ωB97M-V in C-PCM": 24.1}}], "free_energy's_parts_kJ_per_mol": {"ωB97M-V energy in a vacuum": -1348.2, "ωB97M-V SMD solvation": 1279.8, "B3LYP-D4 nuclear motion, with spin and symmetry": -17.0, "total with no outer waters": -85.4, "ωB97M-V change to the model with outer waters": 71.8, "total with 12 outer waters": -13.7}, "species": [{"species": "[Fe(H₂O)₆]³⁺", "spin": "sextet", "spins_tried": ["sextet"], "ωB97M-V_⟨S²⟩": 8.754, "coordination_number": 6, "shape": "octahedral", "bonds_to_the_centre": [{"donor": "H₂O", "B3LYP-D4_lengths_Å": [2.031, 2.032, 2.033, 2.034, 2.035, 2.036], "ωB97M-V_bond_orders": [0.27, 0.26, 0.27, 0.27, 0.27, 0.27]}], "ωB97M-V_charges_e": {"Fe": 2.03, "H₂O, on average": 0.16}, "ωB97M-V_spin_on_the_centre": 4.42, "most_positive_proton": {"on": "O", "ωB97M-V_charge_e": 0.46, "B3LYP-D4_bond_length_Å": 0.974}, "ωB97M-V_levels_eV": {"highest filled": -12.939, "lowest empty": -2.692}, "ωB97M-V_dipole_D": 3.85, "ωB97M-V_SMD_solvation_energy_kJ_per_mol": -1959.8, "B3LYP-D4_zero_point_energy_kJ_per_mol": 389.2, "symmetry_number": 24, "searched": {"relaxations by the learned potential": 264, "constitutions ranked by DFT": 7, "forms that DFT began to relax": 4}, "its_clusters_with_outer_waters": [{"hydrogen_bonds_given_to_the_outer_waters": 12, "hydrogen_bonds_taken_from_them": 2, "ωB97M-V_charge_on_them_e": 1.03, "B3LYP-D4_bonds_to_the_centre_Å": {"H₂O": [2.023, 2.024, 2.038, 2.044, 2.055, 2.057]}, "ωB97M-V_chemical_potential_less_that_with_no_outer_waters_kJ_per_mol": -102.1}, {"hydrogen_bonds_given_to_the_outer_waters": 12, "hydrogen_bonds_taken_from_them": 1, "ωB97M-V_charge_on_them_e": 1.04, "B3LYP-D4_bonds_to_the_centre_Å": {"H₂O": [2.01, 2.022, 2.025, 2.03, 2.066, 2.083]}, "ωB97M-V_chemical_potential_less_that_with_no_outer_waters_kJ_per_mol": -101.3}, {"hydrogen_bonds_given_to_the_outer_waters": 12, "hydrogen_bonds_taken_from_them": 1, "ωB97M-V_charge_on_them_e": 1.06, "B3LYP-D4_bonds_to_the_centre_Å": {"H₂O": [2.021, 2.022, 2.025, 2.046, 2.066, 2.074]}, "ωB97M-V_chemical_potential_less_that_with_no_outer_waters_kJ_per_mol": -102.6}]}, {"species": "C₃H₅O₃⁻", "spin": "singlet", "the_ligands'_movable_protons_are_on": {"alcohol O": 1}, "most_positive_proton": {"on": "O", "ωB97M-V_charge_e": 0.384, "B3LYP-D4_bond_length_Å": 0.98}, "ωB97M-V_most_negative_donor's_charge_e": -0.77, "ωB97M-V_levels_eV": {"highest filled": -9.584, "lowest empty": 1.134}, "ωB97M-V_dipole_D": 5.83, "ωB97M-V_SMD_solvation_energy_kJ_per_mol": -272.2, "B3LYP-D4_zero_point_energy_kJ_per_mol": 213.9, "symmetry_number": 1, "searched": {"relaxations by the learned potential": 132, "constitutions ranked by DFT": 2, "forms that DFT began to relax": 1}, "its_clusters_with_outer_waters": [{"hydrogen_bonds_given_to_the_outer_waters": 1, "hydrogen_bonds_taken_from_them": 5, "ωB97M-V_charge_on_them_e": -0.31, "ωB97M-V_chemical_potential_less_that_with_no_outer_waters_kJ_per_mol": -4.3}, {"hydrogen_bonds_given_to_the_outer_waters": 1, "hydrogen_bonds_taken_from_them": 6, "ωB97M-V_charge_on_them_e": -0.35, "ωB97M-V_chemical_potential_less_that_with_no_outer_waters_kJ_per_mol": -0.4}, {"hydrogen_bonds_given_to_the_outer_waters": 0, "hydrogen_bonds_taken_from_them": 6, "ωB97M-V_charge_on_them_e": -0.38, "ωB97M-V_chemical_potential_less_that_with_no_outer_waters_kJ_per_mol": -7.4}]}, {"species": "[Fe(C₃H₅O₃)(H₂O)₄]²⁺", "spin": "sextet", "spins_tried": ["sextet"], "ωB97M-V_⟨S²⟩": 8.758, "coordination_number": 6, "shape": "octahedral", "opposite_each_other": ["H₂O and H₂O", "H₂O and alcohol O of C₃H₅O₃", "H₂O and carboxyl O of C₃H₅O₃"], "bonds_to_the_centre": [{"donor": "alcohol O of C₃H₅O₃", "B3LYP-D4_lengths_Å": [1.844], "ωB97M-V_bond_orders": [0.7]}, {"donor": "carboxyl O of C₃H₅O₃", "B3LYP-D4_lengths_Å": [2.136], "ωB97M-V_bond_orders": [0.2]}, {"donor": "H₂O", "B3LYP-D4_lengths_Å": [2.072, 2.087, 2.088, 2.105], "ωB97M-V_bond_orders": [0.22, 0.22, 0.22, 0.19]}], "ωB97M-V_charges_e": {"Fe": 1.88, "C₃H₅O₃": -0.4, "H₂O, on average": 0.13}, "ωB97M-V_spin_on_the_centre": 4.28, "the_ligands'_movable_protons_are_on": {"carboxyl O": 1}, "most_positive_proton": {"on": "O", "ωB97M-V_charge_e": 0.45, "B3LYP-D4_bond_length_Å": 0.973}, "ωB97M-V_levels_eV": {"highest filled": -10.683, "lowest empty": -1.564}, "ωB97M-V_dipole_D": 13.6, "ωB97M-V_SMD_solvation_energy_kJ_per_mol": -890.6, "B3LYP-D4_zero_point_energy_kJ_per_mol": 480.3, "symmetry_number": 1, "searched": {"relaxations by the learned potential": 528, "constitutions ranked by DFT": 91, "forms that DFT began to relax": 18}, "B3LYP-D4_harmonic_wavenumbers_cm⁻¹": "49i 19 52 63 85 102 123 133 143 149 165 175 182 187 213 231 263 286 294 336 352 363 391 405 410 418 424 533 565 596 617 625 628 638 660 753 830 941 1056 1103 1135 1203 1281 1302 1369 1429 1439 1479 1562 1569 1574 1578 1660 3021 3046 3144 3149 3660 3726 3729 3730 3732 3804 3806 3809 3810", "B3LYP-D4_atoms_Å": "Fe 0.000 0.000 0.000; O -1.542 -0.791 0.630; C -1.679 -1.201 1.963; C -1.926 -2.708 2.071; C -0.416 -0.772 2.691; O 0.499 -0.222 2.065; O -0.363 -1.011 3.970; H -2.520 -0.657 2.436; H -2.837 -2.958 1.510; H -1.077 -3.267 1.651; H -2.068 -2.998 3.122; O 0.935 -1.799 -0.502; O -0.662 1.960 0.280; O -0.438 0.231 -2.012; O 1.938 0.811 -0.120; H 0.367 -2.527 -0.805; H -0.553 1.128 -2.371; H -1.620 2.113 0.216; H 2.254 1.314 0.650; H 2.128 1.361 -0.899; H 0.069 -0.278 -2.668; H 0.482 -0.703 4.358; H 1.698 -1.767 -1.104; H -0.230 2.671 -0.223", "its_clusters_with_outer_waters": [{"hydrogen_bonds_given_to_the_outer_waters": 9, "hydrogen_bonds_taken_from_them": 4, "ωB97M-V_charge_on_them_e": 0.65, "B3LYP-D4_bonds_to_the_centre_Å": {"alcohol O of C₃H₅O₃": [1.893], "carboxyl O of C₃H₅O₃": [2.073], "H₂O": [2.036, 2.075, 2.113, 2.113]}, "ωB97M-V_chemical_potential_less_that_with_no_outer_waters_kJ_per_mol": -52.3}], "the_first_cluster's_B3LYP-D4_atoms_Å": "Fe 0.000 0.000 0.000; O -1.396 -1.233 0.339; C -1.902 -1.388 1.641; C -2.024 -2.853 2.055; C -1.001 -0.587 2.571; O -0.102 0.111 2.068; O -1.193 -0.634 3.846; H -2.899 -0.909 1.711; H -2.688 -3.372 1.349; H -1.040 -3.342 2.047; H -2.458 -2.930 3.062; O 1.517 -1.410 0.122; O -1.360 1.613 -0.119; O -0.006 0.004 -2.036; O 1.507 1.453 0.285; H 1.246 -2.372 0.205; H 0.338 0.822 -2.494; H -2.034 1.403 -0.818; H 1.891 1.485 1.208; H 2.253 1.393 -0.368; H 0.315 -0.805 -2.528; H -0.493 -0.028 4.321; H 2.183 -1.395 -0.635; H -0.937 2.465 -0.386; O 0.915 -3.995 0.255; H 0.155 -3.978 -0.374; H 1.617 -4.481 -0.204; O 0.620 0.833 4.904; H 0.281 1.655 5.292; H 1.237 1.114 4.180; O 3.203 1.321 -1.822; H 2.546 1.741 -2.425; H 4.014 1.846 -1.895; O -2.854 0.652 -2.148; H -2.009 0.272 -2.456; H -3.136 1.249 -2.858; O -1.136 -3.307 -1.399; H -1.963 -3.766 -1.610; H -1.371 -2.563 -0.789; O 0.696 -2.288 -3.159; H 0.021 -2.778 -2.627; H 0.443 -2.403 -4.087; O 0.260 3.675 -0.828; H 0.280 4.599 -0.536; H 0.901 3.185 -0.270; O 3.161 -1.166 2.384; H 2.826 -1.789 3.047; H 2.571 -1.283 1.605; O 0.959 2.266 -3.062; H 0.659 2.955 -2.424; H 0.750 2.592 -3.951; O 2.412 1.417 2.829; H 2.772 0.497 2.770; H 3.175 1.996 3.061; O 3.134 -1.431 -1.947; H 3.221 -0.458 -2.069; H 2.435 -1.722 -2.566; O 4.516 3.070 3.544; H 5.246 3.075 2.903; H 4.247 4.000 3.609"}], "run_times": ["a search by a learned potential (OrbMol-v2, with a cheap continuum), with single points by B3LYP-D4 in C-PCM water in PySCF, 3 runs (3 to 22 atoms): 18 to 140 s each on 8 vCPUs (AMD EPYC, Intel Xeon).", "relaxation of the likeliest forms by B3LYP-D4 in C-PCM water, in PySCF (22 atoms): 554 s on 8 vCPUs (AMD EPYC).", "a search by a learned potential (OrbMol-v2, with a cheap continuum), with single points and forces by B3LYP-D4 in C-PCM water in PySCF, 3 runs (22 to 30 atoms): 166 to 1,809 s each on 8 vCPUs (AMD EPYC).", "relaxation of the likeliest forms by B3LYP-D4 in C-PCM water, in PySCF, 2 runs (3 to 11 atoms): 17 to 46 s each on 4 vCPUs (AMD EPYC).", "vibrations by B3LYP-D4 in C-PCM water, in PySCF, 2 runs (3 to 11 atoms): 5 to 102 s each on 4 vCPUs (AMD EPYC, Intel Xeon).", "def2-TZVPD single points in PySCF, in four functionals in SMD water, and in ωB97M-V also in C-PCM and a vacuum, 8 runs (3 to 27 atoms): 11 to 2,003 s each on 4 vCPUs (AMD EPYC).", "vibrations by B3LYP-D4 in C-PCM water, in PySCF, 2 runs (19 to 24 atoms): 302 to 720 s each on 16 vCPUs (AMD EPYC).", "a search of outer waters by a learned potential (OrbMol-v2, with a cheap continuum), 7 runs (47 to 60 atoms): 733 to 1,347 s each on 32 vCPUs (AMD EPYC).", "relaxation with outer waters by B3LYP-D4 in C-PCM water, in PySCF, 6 runs (47 to 55 atoms): 495 to 1,444 s each on 16 vCPUs (AMD EPYC, Intel Xeon).", "vibrations with outer waters by B3LYP-D4 in C-PCM water, in PySCF, 16 runs (47 to 60 atoms): 1,480 to 3,458 s each on 32 vCPUs (AMD EPYC, Intel Xeon).", "def2-TZVPD single points in PySCF, in three functionals in SMD water, 6 runs (47 to 55 atoms): 675 to 1,897 s each on 16 vCPUs (AMD EPYC).", "relaxation of the likeliest forms by B3LYP-D4 in C-PCM water, in PySCF, 2 runs (27 to 30 atoms): 1,169 to 1,418 s each on 16 vCPUs (AMD EPYC, Intel Xeon).", "a search by a learned potential (OrbMol-v2, with a cheap continuum and a closed-shell stand-in for the centre), with single points and forces by B3LYP-D4 in C-PCM water in PySCF (27 atoms): 1,189 s on 8 vCPUs (AMD EPYC).", "def2-TZVPD single points in PySCF, in four functionals in SMD water, and in ωB97M-V also in C-PCM and a vacuum (30 atoms): 1,054 s on 8 vCPUs (AMD EPYC).", "relaxation with outer waters by B3LYP-D4 in C-PCM water, in PySCF (60 atoms): 1,106 s on 32 vCPUs (AMD EPYC).", "def2-TZVPD single points in PySCF, in three functionals in SMD water (60 atoms): 1,496 s on 32 vCPUs (AMD EPYC)."]}